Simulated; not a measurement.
{"formula": "HfRu4Al3", "space_group": "Pmmm", "property": "electric field gradients and quadrupole couplings", "method": {"name": "r²SCAN", "program": "dft", "known_error": "In our tests on 74 crystals, 83 quadrupole couplings of various elements lay typically 10% from the measured ones, and within 25% four times in five, though small ones can be far off."}, "notes": ["The gradients are for atoms at rest. Vzz is the tensor's principal value of largest size. A coupling is the size of eQVzz/h, for the isotope's tabulated quadrupole moment Q (Stone, IAEA, INDC(NDS)-0833, 2021). A site's number counts its element's sites in the structure's order.", "Spin–orbit coupling is left out, which can move the gradients at and beside Hf. In our tests it moved some heavy elements' by next to nothing, and Bi's in Bi₂Se₃ by over half."], "caution": "Some of these results are doubtful; see the notes after them.", "values": {"sites": {"Hf": {"Vzz_1e21_V_per_m2": -6.05, "asymmetry": 0.88, "isotope": "177Hf", "quadrupole_coupling_size_MHz": 493, "highest_NQR_line_MHz": 96.9}, "Ru1": {"Vzz_1e21_V_per_m2": 6.82, "asymmetry": 0.9, "isotope": "101Ru", "quadrupole_coupling_size_MHz": 75.8, "highest_NQR_line_MHz": 20.4}, "Ru2": {"Vzz_1e21_V_per_m2": -1.49, "asymmetry": 0.75, "isotope": "101Ru", "quadrupole_coupling_size_MHz": 16.6, "highest_NQR_line_MHz": 4.58}, "Ru3": {"Vzz_1e21_V_per_m2": -2.84, "asymmetry": 0.09, "isotope": "101Ru", "quadrupole_coupling_size_MHz": 31.6, "highest_NQR_line_MHz": 9.45}, "Al1": {"Vzz_1e21_V_per_m2": -0.2, "asymmetry": 0.75, "Vzz_axis": "along c", "isotope": "27Al", "quadrupole_coupling_size_MHz": 0.715, "highest_NQR_line_MHz": 0.197}, "Al2": {"Vzz_1e21_V_per_m2": 0.49, "asymmetry": 0.28, "Vzz_axis": "along a", "isotope": "27Al", "quadrupole_coupling_size_MHz": 1.73, "highest_NQR_line_MHz": 0.512}}}, "structure": {"cell": {"a": 3.094, "b": 4.296, "c": 8.553}, "sites": [["Hf", "1a", 0, 0, 0], ["Ru", "1f", 0.5, 0.5, 0], ["Ru", "1h", 0.5, 0.5, 0.5], ["Ru", "2s", 0.5, 0, 0.2601], ["Al", "1c", 0, 0, 0.5], ["Al", "2r", 0, 0.5, 0.256]], "relaxed_in": "r²SCAN", "starting_structure": "a calculated one from the Alexandria database"}, "ground_state": {"method": "r²SCAN", "program": "dft", "energy_above_hull_meV_per_atom": 18, "magnetic_order": "none"}, "notes_on_the_results": {"notes": ["By Löwdin's projections, Al1's p orbital along the axis of Vzz holds 0.71 electrons, and the two across it 0.71 each on average; Al2's p orbital along the axis of Vzz holds 0.71 electrons, and the two across it 0.75 each on average. These counts move charge from anions to cations, so they compare only between sites with like neighbours, and to about 0.03 electron. In our tests an imbalance of under 0.2 electron followed the gradient poorly.", "At Hf, Ru1, Ru2 and Ru3, a coarser mesh of k-points may change the gradient by up to a quarter, or by 0.04 × 10²¹ V/m² where it is small.", "Where the asymmetry is near 1, Vzz's sign and axis say little."]}, "run_times": {"this_property": ["r²SCAN single point with electric field gradients, 2 runs (8 atoms): 15 s (1,650 k-points) and 43 s (3,458 k-points) on 16 vCPUs.", "r²SCAN single point (8 atoms, 704 k-points): 25 s on 4 vCPUs (AMD EPYC).", "Together these used 17 vCPU-minutes."]}}